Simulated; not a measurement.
{"guest": "H", "face": "θ-CuAl₂(001)", "about": "H in place of Cu, from the face inwards. That bears on whether it gathers at the face of a growing film of CuAl2, or is buried in it. The face was cut from the crystal with a = 6.04, c = 4.87 Å, with Al outermost.", "method": "Plane-wave PAW DFT in VASP 6.6.1, with its usual datasets at 450 eV. rev-vdW-DF2 made the structures, from the proposals of the learned potential PET-MAD. RPBE, BEEF-vdW and r²SCAN+rVV10 are single points on those, with all lengths scaled to each one's own lattice. The face is an ideal one, in a small cell with no other defect, and energies are electronic unless they say otherwise. The slab is Al48Cu20, 11.9 Å thick with its lowest 24 atoms held, in a cell of 0.73 nm² by 25.7 Å. Its k-mesh is 3×3 for structures and 4×4 shifted for energies, which are extrapolated from a Gaussian smearing of 0.2 eV, and have a dipole correction. The slab's runs have no spin, and each state was tested for a magnet from one start in rev-vdW-DF2. Against rev-vdW-DF2's, lengths are +1.1% in RPBE, +0.4% in BEEF-vdW, -1.1% in r²SCAN+rVV10. The guest is counted from ½ H2, in the gas, and the atom that it replaces from solid Cu, which needn't be in equilibrium with this compound.", "search": "One Cu atom was replaced in each of 2 of its planes. At each site, PET-MAD relaxed 32 starts up to 1.5 Å off the site, and DFT the lowest one or two that stayed within 2.4 Å of it and left the other atoms on theirs. Any structure in which whole planes of the film had slid was set aside, even if lower, since these values are for the unfaulted film. The guest may be lower between the atoms, on top of the face, or where a neighbour has filled the site, none of which is sought here, and nor is any barrier.", "known_errors": ["Our check against measurements, mostly quoted ones, had only lone atoms in pure metals, with no halogen and only two on a lattice site. It added the interstitials' zero-point energies. For the deepest H's energy against the enthalpy of solution in the bulk, in 14 cases (H), rev-vdW-DF2 was off by a mean 0.11 eV (24% of their mean size), and by 21% in the changes between them, which met our mark. The first figure is 42% in RPBE, 52% in BEEF-vdW and 23% in r²SCAN+rVV10. For the face's state against the deepest, beside the enthalpy of segregation, in 15 cases (C, S, Si and H), rev-vdW-DF2 was off by a mean 0.29 eV (23% of their mean size), and by 56% in the changes between them, which missed our mark. The first figure is 25% in RPBE, 25% in BEEF-vdW and 30% in r²SCAN+rVV10. Those on a lattice site were off by 0.70 eV (50%) and 0.75 eV (79%), against measurements that we had marked beforehand as weak.", "In random samples, the differences between a case's states and tops moved by a mean 0.01 eV (1% of their mean size) and at most 0.10 eV, in 174 cases, with two more k-points each way in rev-vdW-DF2. Lone atoms' formation energies then moved by a mean 0.01 eV (1% of their mean size) and at most 0.14 eV, in 171 cases. The Bader charges' grid wasn't tested.", "Our DFT code, a second code with its own datasets, differed on the energies between states and tops by a mean 0.02 eV (1% of their mean size) and at most 0.14 eV, in 122 cases, and in r²SCAN+rVV10 by a mean 0.02 eV (1% of their mean size) and at most 0.15 eV, in 122 cases. It didn't repeat the formation energies.", "On lattice sites, a larger slab moved those differences in rev-vdW-DF2 by a mean 0.11 eV (13% of their mean size) and at most 0.53 eV, in 18 cases, and the formation energies by a mean 0.09 eV (5% of their mean size) and at most 0.59 eV, in 20 cases.", "Between the atoms, a larger slab moved those differences in rev-vdW-DF2 by a mean 0.08 eV (4% of their mean size) and at most 0.37 eV, in 9 cases, and the formation energies by a mean 0.05 eV (4% of their mean size) and at most 0.20 eV, in 9 cases.", "With three times the starts, on the same potential, 1 of 119 states and 1 of 15 tops were new or over 0.05 eV lower."], "sites": [{"site_under_the_outermost_atoms_Å": 1.0, "the_guest_lies": "at the side of the vacancy, whose own cost these energies include", "formation_energy_eV": {"rev-vdW-DF2": 1.03, "RPBE": 1.14, "BEEF-vdW": 1.08, "r²SCAN+rVV10": 1.13, "range": "0.11 eV, 10% of their mean size", "signs": "agree"}, "energy_over_that_at_3.5_Å_eV": {"rev-vdW-DF2": -0.43, "RPBE": -0.42, "BEEF-vdW": -0.5, "r²SCAN+rVV10": -0.42, "range": "0.08 eV, 18% of their mean size", "signs": "agree"}, "in_rev-vdW-DF2": {"move_off_the_site_Å": 2.02, "height_over_the_clean_face's_outermost_atoms_Å": 0.76, "nearest_neighbours_Å": {"Al": [1.79, 1.81]}, "bader_charge_e": -0.81, "largest_move_of_a_film_atom_Å": 0.36, "it_and_its_neighbours_Å": "H 0.00 0.00 0.76; Al -0.24 1.61 0.00; Al -0.92 -1.32 -0.06"}}, {"site_under_the_outermost_atoms_Å": 3.5, "the_guest_lies": "at the side of the vacancy, whose own cost these energies include", "formation_energy_eV": {"rev-vdW-DF2": 1.46, "RPBE": 1.56, "BEEF-vdW": 1.58, "r²SCAN+rVV10": 1.55, "range": "0.12 eV, 8% of their mean size", "signs": "agree"}, "in_rev-vdW-DF2": {"move_off_the_site_Å": 1.12, "height_over_the_clean_face's_outermost_atoms_Å": -2.87, "nearest_neighbours_Å": {"Cu": [1.75], "Al": [1.86, 1.99]}, "bader_charge_e": -0.68, "largest_move_of_a_film_atom_Å": 0.4, "it_and_its_neighbours_Å": "H 0.00 0.00 -2.87; Cu -0.87 0.28 -1.38; Al 1.33 1.19 -2.36; Al -0.07 -1.92 -2.37"}}], "run_times": ["rev-vdW-DF2 single points on a crystal at several volumes in VASP, 2 runs (1 to 6 atoms): 406 to 532 s each on 16 vCPUs (AMD EPYC).", "RPBE single points on a crystal at several volumes in VASP, 2 runs (1 to 6 atoms): 24 to 125 s each on 16 vCPUs (AMD EPYC).", "BEEF-vdW single points on a crystal at several volumes in VASP, 2 runs (1 to 6 atoms): 333 to 625 s each on 16 vCPUs (AMD EPYC).", "r²SCAN+rVV10 single points on a crystal at several volumes in VASP, 2 runs (1 to 6 atoms): 81 to 693 s each on 16 vCPUs (AMD EPYC).", "a search with the learned potential PET-MAD, 3 runs (68 atoms): 62 to 73 s each on 16 vCPUs (AMD EPYC).", "rev-vdW-DF2 relaxation of a slab in VASP, with the learned potential PET-MAD choosing the steps, 7 runs (68 atoms): 368 to 1,127 s each on 16 vCPUs (AMD EPYC, Intel Xeon).", "rev-vdW-DF2 single point on a slab in VASP, with Bader's charges by critic2, 4 runs (68 atoms): 380 to 566 s each on 16 vCPUs (AMD EPYC).", "RPBE, BEEF-vdW and r²SCAN+rVV10 single points on a slab in VASP, 3 runs (68 atoms): 2,288 to 2,708 s each on 16 vCPUs (AMD EPYC).", "rev-vdW-DF2 test for spin in VASP, 3 runs (68 atoms): 1,521 to 5,526 s each on 16 vCPUs (AMD EPYC).", "rev-vdW-DF2 relaxation of a molecule, and its single points in four functionals, in VASP (2 atoms): 132 s on 16 vCPUs (AMD EPYC)."]}